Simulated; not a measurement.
{"formula": "C18H18Br2O10", "space_group": "P-1", "property": "orbital make-up of the electronic states", "method": {"name": "r²SCAN+rVV10, with Löwdin's projections of the states", "program": "our DFT code", "known_error": "In our tests on 61 crystals, our DFT code and VASP agreed within 0.05 eV on a centre and 1 point on a share nine times in ten, but another choice of orbitals often changes a share by 10 to 60% of itself, and typically moves a centre by 0.1 eV, or by 0.3 for an early metal's d and 0.7 for a metal's p."}, "notes": ["Our DFT code projects the states on free atoms' orbitals, made orthogonal by Löwdin's method, and our own script averages over energy, so counts and shares are approximate.", "A shell's centre is the mean energy of the middle 80% of its filled states, over all its element's atoms, and its marks are the means around their 10% and 90% points. Its count includes its share of the bonds, so a formally empty shell has one too.", "Energies are from the valence-band top, and states are counted down to −12 eV. A shell may have gaps between its marks, so its centre is a mean and needn't be a level. Weight in a distant band can pull a mark far out, and the centre too.", "The shares of the highest filled and the lowest empty state are means over any states that are degenerate with them. Those within 0.3 eV can differ, since a flatter band nearby can outweigh that state.", "The rest of the states lies in shells that aren't named, such as most elements' outer s, or in no orbital, as between the atoms.", "These states are calculated without spin–orbit coupling, which would split Br 4p.", "The remaining notes are on the crystal's structure and ground state.", "In a crystal of molecules, the gap in r²SCAN+rVV10 was typically 35 to 45% narrower than by G₀W₀ in our tests."], "caution": "Some of these results are doubtful; see the notes after them.", "values": {"filled_shells": {"C 2p": {"electrons_per_atom": 2.5, "centre_eV": -5.45, "lower_mark_eV": -9.6, "upper_mark_eV": -1.1}, "H 1s": {"electrons_per_atom": 0.6, "centre_eV": -6.24, "lower_mark_eV": -10.5, "upper_mark_eV": -2.8}, "O 2p": {"electrons_per_atom": 4.6, "centre_eV": -4.82, "lower_mark_eV": -9.3, "upper_mark_eV": -1.5}, "Br 4p": {"electrons_per_atom": 5.0, "centre_eV": -2.65, "lower_mark_eV": -5.7, "upper_mark_eV": -1.2}}, "shares_within_0.3_eV_of_the_valence_band_top_percent": {"C 2p": 58, "O 2p": 24, "Br 4p": 16, "H 1s": 1, "the rest": 1}, "shares_within_0.3_eV_of_the_conduction_band_bottom_percent": {"C 2p": 71, "O 2p": 24, "the rest": 5}, "shares_of_the_highest_filled_state_percent": {"C 2p": 60, "O 2p": 26, "Br 4p": 12, "the rest": 2}, "shares_of_the_lowest_empty_state_percent": {"C 2p": 71, "O 2p": 23, "the rest": 5}}, "structure": {"cell": {"a": 4.226, "b": 10.176, "c": 11.984, "alpha": 110.01, "beta": 97.43, "gamma": 97.27}, "sites": [["C", "2i", -0.0061, 0.1798, 0.1849], ["C", "2i", 0.0263, 0.0382, 0.157], ["C", "2i", 0.1895, 0.2841, 0.2902], ["C", "2i", 0.2448, -0.0005, 0.2312], ["C", "2i", 0.3205, 0.935, 0.5888], ["C", "2i", 0.3512, 0.3605, 0.977], ["C", "2i", 0.407, 0.4154, 0.8777], ["C", "2i", 0.4102, 0.2474, 0.3635], ["C", "2i", 0.4434, 0.1049, 0.3362], ["H", "2i", -0.0203, 0.8745, 0.4535], ["H", "2i", 0.1242, 0.0413, 0.9238], ["H", "2i", 0.1112, 0.3735, 0.9997], ["H", "2i", 0.2354, 0.6902, 0.8662], ["H", "2i", 0.2145, 0.3631, 0.7984], ["H", "2i", 0.3578, 0.6031, 0.1479], ["H", "2i", 0.3725, 0.249, 0.9497], ["H", "2i", 0.4315, 0.8566, 0.2643], ["H", "2i", 0.4406, 0.6716, 0.5564], ["O", "2i", 0.1398, 0.8324, 0.4939], ["O", "2i", 0.2242, 0.792, 0.8899], ["O", "2i", 0.2609, 0.8613, 0.2014], ["O", "2i", 0.2883, 0.0623, 0.613], ["O", "2i", 0.4043, 0.5643, 0.9173], ["Br", "2i", 0.1355, 0.4762, 0.3322]], "relaxed_in": "r²SCAN+rVV10", "starting_structure": "a measured one from the Crystallography Open Database"}, "ground_state": {"method": "r²SCAN+rVV10", "program": "our DFT code", "energy_above_hull_meV_per_atom": 218, "magnetic_order": "none"}, "notes_on_the_results": {"notes": ["What a shell has below the lowest energy that is counted, as in the 2s bands of N, O and F, is left out, so its count can be short. That limit may run through a band here, so the marks and centres of H 1s may depend on it.", "The remaining notes are on the crystal's structure and ground state.", "Its volume ends 6% smaller than in the measured structure from which it began. The calculation leaves out thermal and zero-point expansion."]}, "run_times": {"this_property": ["Our DFT code, r²SCAN+rVV10 single point with density of states (48 atoms, 54 k-points, 420-point k-mesh for the density of states): 5.0 min on 16 vCPUs (Intel Xeon)."]}}